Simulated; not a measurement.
{"formula": "VMoO5", "space_group": "Cm", "property": "infrared spectrum", "method": {"name": "r²SCAN+U+rVV10 (U = 1 eV on V and 2.7 eV on Mo), from the harmonic vibrations at Γ and the Born charges, with those charges from Berry phases, and with the electronic permittivity in HSE06", "program": "dft", "known_error": "In our tests of r²SCAN on 200 measured infrared and Raman lines of 41 crystals, half of the frequencies were within 1.6% and nine in ten within 7%, soft ones worst, but no intensity was compared with a measurement; none of those tests was on a magnet."}, "notes": ["In our tests HSE06's electronic permittivity was 5% below the measured one in MnO, and 7 to 25% below PBEsol+U's in four oxides.", "By symmetry, the optical modes are 12A′ + 6A″, seen in both Raman and infrared spectra.", "Only a few kinds of bond are examined in naming a mode's motion, so it may also stretch others.", "The lines are at their harmonic, transverse frequencies. Stability away from Γ wasn't calculated. Intensities are areas, averaged over directions and for a mole of the formula as it's written. A relative one has the largest as 100. Brackets give the direction of the field that is absorbed. Only the main shares of the kinetic energy are given.", "The remaining notes are on the crystal's structure and ground state.", "r²SCAN+U+rVV10 can choose the wrong magnetic order, or give one to a crystal that really has none.", "A U can give moments to a compound with one d electron that really has none, as it does the metal SrVO₃, and VO₂, whose ions really pair."], "caution": "The crystal's structure or ground state is in some doubt; see the notes after the results.", "values": {"infrared_active_lines": 18, "strongest_line_cm-1": 515, "its_intensity_km_per_mol": 2505, "total_intensity_km_per_mol": 8363, "highest_polar_longitudinal_frequency_cm-1": 1069, "lines": [{"frequency_cm-1": 167, "symmetry": "A″ (∥ b)", "relative_intensity": 0, "raman_active": true, "kinetic_energy": "V 39%, O 33%, Mo 29%"}, {"frequency_cm-1": 187, "symmetry": "A′ (⊥ b)", "relative_intensity": 0, "raman_active": true, "kinetic_energy": "V 35%, Mo 34%, O 31%"}, {"frequency_cm-1": 236, "symmetry": "A″ (∥ b)", "relative_intensity": 4, "raman_active": true, "kinetic_energy": "O 96%"}, {"frequency_cm-1": 240, "symmetry": "A′ (⊥ b)", "relative_intensity": 1, "raman_active": true, "kinetic_energy": "O 91%"}, {"frequency_cm-1": 272, "symmetry": "A′ (⊥ b)", "relative_intensity": 1, "raman_active": true, "kinetic_energy": "O 90%"}, {"frequency_cm-1": 281, "symmetry": "A″ (∥ b)", "relative_intensity": 0, "raman_active": true, "kinetic_energy": "O 73%, V 15%"}, {"frequency_cm-1": 316, "symmetry": "A′ (⊥ b)", "relative_intensity": 0, "raman_active": true, "kinetic_energy": "O 89%"}, {"frequency_cm-1": 325, "symmetry": "A′ (⊥ b)", "relative_intensity": 0, "raman_active": true, "kinetic_energy": "O 88%"}, {"frequency_cm-1": 345, "symmetry": "A″ (∥ b)", "relative_intensity": 6, "raman_active": true, "kinetic_energy": "O 80%, V 15%"}, {"frequency_cm-1": 384, "symmetry": "A′ (⊥ b)", "relative_intensity": 7, "raman_active": true, "kinetic_energy": "O 81%, V 16%"}, {"frequency_cm-1": 445, "symmetry": "A′ (⊥ b)", "relative_intensity": 11, "raman_active": true, "kinetic_energy": "V 44%, O 39%, Mo 17%"}, {"frequency_cm-1": 479, "symmetry": "A′ (⊥ b)", "relative_intensity": 58, "raman_active": true, "kinetic_energy": "O 81%, Mo 18%"}, {"frequency_cm-1": 515, "symmetry": "A″ (∥ b)", "relative_intensity": 100, "raman_active": true, "kinetic_energy": "O 86%"}, {"frequency_cm-1": 545, "symmetry": "A′ (⊥ b)", "relative_intensity": 3, "raman_active": true, "kinetic_energy": "O 77%, V 22%", "motion": "stretches V–O and Mo–O"}, {"frequency_cm-1": 561, "symmetry": "A′ (⊥ b)", "relative_intensity": 38, "raman_active": true, "kinetic_energy": "O 97%", "motion": "stretches Mo–O"}, {"frequency_cm-1": 688, "symmetry": "A″ (∥ b)", "relative_intensity": 18, "raman_active": true, "kinetic_energy": "O 96%", "motion": "stretches Mo–O"}, {"frequency_cm-1": 916, "symmetry": "A′ (⊥ b)", "relative_intensity": 57, "raman_active": true, "kinetic_energy": "O 88%", "motion": "stretches Mo–O"}, {"frequency_cm-1": 973, "symmetry": "A′ (⊥ b)", "relative_intensity": 26, "raman_active": true, "kinetic_energy": "O 77%, V 22%", "motion": "stretches V–O"}]}, "structure": {"cell": {"a": 11.805, "b": 3.73, "c": 4.093, "beta": 89.12}, "sites": [["V", "2a", 0, 0, 0], ["Mo", "2a", 0.2999, 0, 0.7916], ["O", "2a", -0.0022, 0, 0.3886], ["O", "2a", 0.1445, 0, 0.897], ["O", "2a", 0.2958, 0, 0.3782], ["O", "2a", 0.4657, 0, 0.9024], ["O", "2a", 0.8312, 0, 0.8999]], "relaxed_in": "r²SCAN+U+rVV10 (U = 1 eV on V and 2.7 eV on Mo)", "starting_structure": "a calculated one from the Materials Project"}, "ground_state": {"method": "r²SCAN+U+rVV10", "program": "dft", "energy_above_hull_meV_per_atom": 42, "magnetic_order": "ferromagnetic", "kind_of_order_is_decided_in_this_method": false}, "notes_on_the_results": {"notes": ["For one entry of the Born tensor of the site O2, r²SCAN+U+rVV10 gives 2.13 e and HSE06 gives 8.33 e. So large a difference is rare in our runs, and either calculation's Born charges may be far off, as may any figure that rests on them.", "The Born charges, as means over directions and each element's atoms, are 3.92 for V, 5.13 for Mo and −1.81 for O. A line's dipole needn't follow from the mean Born charges, since their principal values run from 2.98 to 4.69 for V, from 3.51 to 6.09 for Mo and from −4.88 to 2.31 for O.", "The remaining notes are on the crystal's structure and ground state.", "The crystal's strongest bonds, judged by their lengths, formed layers before its relaxation, and now form a three-dimensional network.", "The crystal lies 42 meV per atom above another structure of this formula, one from our own calculations in space group P4/n.", "Another structure of this formula, one from the Materials Project in space group P4/n, lies 21 meV per atom below the crystal.", "The magnetic order is undecided, since the lowest states are too close to rank with confidence.", "The gap depends on the order: in r²SCAN+U+rVV10 and on the same k-points, another state, with opposed spins and no net moment, has a gap that is 0.09 eV wider.", "The gap in r²SCAN+U+rVV10 may be too narrow, but a U on Mo or W can also open a gap in a crystal that is really a metal."]}, "run_times": {"this_property": ["r²SCAN+U+rVV10 finite-difference Γ-point phonons with their ground state (7 atoms, 240 k-points, spin-polarised): 2.7 min on 16 vCPUs (Intel Xeon).", "r²SCAN+U+rVV10 single point with Berry-phase polarisation, 29 runs (7 atoms, 900 k-points, spin-polarised): 22 to 72 s each on 16 vCPUs (Intel Xeon), summing to 19 min.", "HSE06 single point (7 atoms, 100 k-points, spin-polarised): 4.6 min on 16 vCPUs (Intel Xeon).", "HSE06 DFPT permittivity and Born charges with their ground state (7 atoms, 100 k-points, further k-points of its own for the field's response, spin-polarised): 6.2 min on 16 vCPUs (Intel Xeon).", "Together these used 8.7 vCPU-hours."]}}